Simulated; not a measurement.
{"formula": "BaZnB2O5", "space_group": "C2", "property": "spin–orbit splittings at the band edges", "method": {"name": "r²SCAN with spin–orbit coupling", "program": "dft", "known_error": "In our tests on 11 semiconductors with no atom heavier than tellurium, r²SCAN's split-off energies were typically 5% under the measured ones (in Carrier and Wei, arXiv:cond-mat/0403409), while its gaps are usually too narrow, and its spin splittings have had only one test against measurement (Sakano et al., arXiv:1205.3005)."}, "notes": ["The bands, and so the gap, were made self-consistent with spin–orbit coupling, with no atom moved.", "Coordinates of k are in the reciprocal axes of the conventional cell.", "The remaining notes are on the crystal's structure and ground state.", "The gap in r²SCAN is typically 20 to 30% too narrow, by our tests."], "structure": {"cell": {"a": 6.281, "b": 9.171, "c": 4.164, "beta": 99}, "sites": [["Ba", "2a", 0, 0, 0], ["Zn", "2b", 0, 0.4027, 0.5], ["B", "4c", 0.1725, 0.6915, 0.3748], ["O", "2b", 0, 0.7593, 0.5], ["O", "4c", 0.1999, 0.2776, 0.7821], ["O", "4c", 0.2122, 0.5465, 0.4103]], "relaxed_in": "r²SCAN", "starting_structure": "a calculated one, made by putting other elements into a structure from the Materials Project or the Crystallography Open Database and relaxing it with the learned potential PET-OMat"}, "values": {"r²SCAN_gap_without_the_coupling_eV": 4.17, "r²SCAN_gap_with_the_coupling_eV": 4.16, "valence_top_at": "near k = (0.67, 0, −0.31)", "conduction_bottom_at": "Γ", "valence_spin_splitting_meV": 14, "conduction_spin_splitting_meV": 0, "conduction_spin_splitting_coefficient_α_eV_Å": "under 0.05"}, "ground_state": {"method": "r²SCAN", "program": "dft", "energy_above_hull_meV_per_atom": 9, "magnetic_order": "none"}, "notes_on_the_results": {"notes": ["Without the coupling, neither edge is a threefold level that lies clear of the other bands, so no split-off energy is given.", "Spins at the valence edge: the band's two branches lie 14 meV apart, with their spins roughly along [1 0 −2]. The edge is a valley away from the k-points at which time reversal makes them meet, so it has no linear coefficient.", "Spins at the conduction edge: the band's two branches lie within 1 meV of each other. Near Γ they have no splitting that is linear in k, or one with a coefficient under 0.05 eV Å. The fit gives about 0.013, which is too small to be resolved here."]}, "run_times": {"this_property": ["r²SCAN+SOC single point with band energies (9 atoms, 80 k-points, with a search for the band edges over many further k-points): 17 s on 16 vCPUs (AMD EPYC)."]}}